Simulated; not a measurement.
{"formula": "Ca8NiPd2", "space_group": "Cm", "property": "relaxed structure and formation energy", "method": {"name": "r²SCAN", "program": "dft", "known_error": "On alloys and other crystals with few anions or none in our tests, it missed measured formation enthalpies by 0.05 eV per atom and volumes by 1.5% on average. Its competing phases and elements may have used any of our builds. Put on one zero, their energies agreed within 0.13 meV per atom in nine of ten, but about one magnetic run in fifty ended in another state."}, "notes": ["A learned potential took the relaxation's first steps, and DFT finished it. No distortion of lower symmetry was looked for, except any that an order of spins or orbitals brings, so the crystal may be unstable against one.", "The hull is built from a list of measured and predicted phases of these elements, in the same method. Most of those were relaxed by a learned potential and then loosely by DFT, which in a few left the potential's cell as it was.", "In our tests the cohesive energies of 22 transition metals missed by 0.4 eV per atom on average, and a compound carries its elements' errors in proportion.", "The states at the Fermi level are averaged over about 0.1 eV.", "A label such as Ca1 counts that element's sites, in the structure's order.", "Our list of phases has no other structure of this formula, so none was compared."], "values": {"formation_energy_eV_per_atom": -0.232, "energy_above_hull_meV_per_atom": 99, "cohesive_energy_eV_per_atom": 2.92, "band_gap_eV": 0.0, "states_at_fermi_level_per_eV_per_atom": 0.48, "unenhanced_sommerfeld_coefficient_mJ_per_K2_per_mol_of_atoms": 1.13, "density_g_per_cm3": 2.91, "volume_Å3_per_atom": 30.71, "magnetic_order": "none", "dimensions_of_bonding": 3, "is_polar": true, "nearest_neighbours_Å": {"Ca–Pd": 2.88, "Ca–Ni": 2.93}, "neighbours": {"Ca1 and Ca2": "2 Pd at 3.05 to 3.14 Å, 1 Ni at 3.17 to 3.22 Å and 10 Ca at 3.59 to 4.04 Å", "Ca3": "1 Ni at 2.99 Å, 2 Pd at 3.40 and 3.59 Å and 8 Ca at 3.61 to 3.99 Å", "Ca4 and Ca5": "2 Pd at 2.88 to 2.96 Å, 1 Ni at 2.93 to 3.02 Å and 9 Ca at 3.39 to 4.04 Å", "Ni": "8 Ca at 2.93 to 3.22 Å", "Pd": "8 Ca at 2.88 to 3.59 Å"}, "lowest_mixture_of_other_formulas": [{"formula": "Ca3Pd", "space_group": "Pnma", "share_of_atoms": 0.636, "formation_energy_eV_per_atom": -0.424, "structure_is_from": "the Materials Project"}, {"formula": "Ca3Ni2", "space_group": "C2/m", "share_of_atoms": 0.227, "formation_energy_eV_per_atom": -0.102, "structure_is_from": "our own calculations"}, {"formula": "Ca5Pd", "space_group": "Pnma", "share_of_atoms": 0.136, "formation_energy_eV_per_atom": -0.283, "structure_is_by_analogy": true}], "energy_above_that_mixture_meV_per_atom": 99}, "structure": {"cell": {"a": 8.686, "b": 12.927, "c": 6.378, "beta": 109.39}, "sites": [["Ca", "2a", 0, 0, 0], ["Ca", "2a", 0.2905, 0, 0.6208], ["Ca", "4b", 0.1373, 0.2946, 0.7959], ["Ca", "4b", 0.3509, 0.369, 0.3899], ["Ca", "4b", 0.4366, 0.133, 0.1869], ["Ni", "2a", 0.6386, 0, 0.0123], ["Pd", "4b", 0.1534, 0.1848, 0.3199]], "relaxed_in": "r²SCAN", "before_relaxation": {"source": "a calculated one from the Alexandria database", "space_group": "Cm", "cell": {"a": 8.753, "b": 13.026, "c": 6.343, "beta": 109.76}, "sites": [["Ca", "2a", 0, 0, 0], ["Ca", "2a", 0.2901, 0, 0.6219], ["Ca", "4b", 0.1379, 0.2937, 0.7992], ["Ca", "4b", 0.3514, 0.3695, 0.3926], ["Ca", "4b", 0.4366, 0.1322, 0.1889], ["Ni", "2a", 0.6393, 0, 0.0109], ["Pd", "4b", 0.1522, 0.1854, 0.3176]]}}, "notes_on_the_results": {"notes": ["The formation energy is relative to fcc Ca, ferromagnetic fcc Ni and fcc Pd (ferromagnetic in r²SCAN, unlike the real metal; the moments lower that metal by about 10 meV per Pd atom).", "No moments survive from a start with parallel spins."]}, "run_times": {"relaxation_and_ground_state": ["The learned potential PET-OMat, first guess at the structure, which DFT may not use (11 atoms): 9 s on 4 vCPUs (Intel Xeon).", "r²SCAN single point, 2 runs (11 atoms): 45 s (96 k-points, light settings) and 2.0 min (30 k-points, spin-polarised) on 4 vCPUs (Intel Xeon).", "r²SCAN single point, 2 runs (11 atoms): 23 s (96 k-points, spin-polarised, light settings) and 45 s (270 k-points) on 16 vCPUs (Intel Xeon).", "r²SCAN relaxation (11 atoms, 135 k-points, 4 steps): 14 s on 16 vCPUs (AMD EPYC).", "r²SCAN single point with band energies (11 atoms, 150 k-points, bands at 209 k-points): 37 s on 16 vCPUs (Intel Xeon).", "Together these used 43 vCPU-minutes."]}}